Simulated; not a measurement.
{"formula": "LiO2", "space_group": "Pnnm", "property": "lattice thermal conductivity", "of": {"temperature_K": 300}, "method": {"name": "the phonons' Boltzmann equation with three-phonon, four-phonon and isotope scattering but none by spins, and wave-like tunnelling between branches, on forces from r²SCAN", "program": "The DFT code, phono3py 4.13 and FourPhonon 1.3, with our own scripts for the force constants", "known_error": "In our test of r²SCAN near 300 K on 7 crystals with such strongly damped phonons, it was typically a factor of 1.4 from the measured value, and mostly too low. None of those was a metal or a magnet, or held hydrogen."}, "notes": ["Those differ slightly, which adds to the error of any difference between the runs, and can by itself fail a check.", "The conductivity is a mean over directions, for the perfect lattice as it is at 0 K, whether or not that survives to this temperature.", "The strongest bonds set the cubic forces' share, which says little of a loosely held atom.", "The carriers' medians are weighted by the heat that each mode carries, and that of the free path needn't be the product of the other two. These medians follow whichever modes still carry the heat, so more scattering can raise them.", "Branches are counted from the lowest at each wavevector.", "The phonons' mesh has 2,431 wavevectors, and a listed mode's share of the heat is that of all its equivalent wavevectors together. The modes nearest Γ also stand for the longer waves that the mesh misses, so their shares, and those of the lowest frequencies, depend on the mesh. The four-phonon rates are sampled at random, so the lifetime and share of a mode that is scattered mostly that way can be far off.", "Tunnelling between branches is in the conductivity, and is left out of the shares of the heat and of the medians.", "The grains' walls are taken to scatter every phonon. The values by axis within one grain have the bulk crystal's tunnelling.", "The heat capacity and the diffusivity too are the vibrations' alone.", "Wavevectors q are in the reciprocal axes of the conventional cell.", "The remaining notes are on the crystal's structure and ground state.", "r²SCAN can choose the wrong magnetic order, or give one to a crystal that really has none."], "caution": "Some of these results are doubtful; see the notes after them.", "values": {"conductivity_W_per_m_K": 5.2, "conductivity_by_axis_W_per_m_K": {"a": 5.2, "b": 6.8, "c": 3.7}, "isotopically_pure_conductivity_W_per_m_K": 5.3, "conductivity_in_100_nm_grains_W_per_m_K": 4.4, "conductivity_by_axis_within_one_100_nm_grain_W_per_m_K": {"a": 4.2, "b": 5.6, "c": 3.3}, "frequency_below_which_heat_is_carried_in_100_nm_grains_cm-1": {"50%": 136, "90%": 295}, "percent_of_heat_by_the_lowest_three_branches_in_100_nm_grains": 68, "lattice_thermal_diffusivity_mm2_per_s": 1.5, "isochoric_heat_capacity_MJ_per_m3_K": 3.53, "heat_carriers": {"median_free_path_nm": 8.2, "median_speed_km_per_s": 3.6, "median_lifetime_ps": 2.0, "percent_of_heat_capacity_that_carries_half_the_heat": 1.9}, "frequency_below_which_heat_is_carried_cm-1": {"50%": 120, "90%": 273}, "percent_of_heat_by_frequency_cm-1": {"0 to 50": 18, "50 to 100": 23, "100 to 150": 22, "150 to 200": 15, "200 to 250": 9, "250 to 300": 4, "300 to 350": 5, "over 350": 3}, "percent_of_heat_by_branch": {"1": 21, "2": 25, "3": 26, "4": 10, "5": 4, "6": 2, "7 to 18": 12}, "modes_that_carry_the_most_heat": [{"branch": 3, "at": "q = (0, 1/11, 1/17)", "equivalent_wavevectors": 4, "frequency_cm-1": 54, "speed_km_per_s": 6.6, "lifetime_ps": 11, "percent_of_heat": 2.1}, {"branch": 3, "at": "q = (1/13, 1/11, 0)", "equivalent_wavevectors": 4, "frequency_cm-1": 70, "speed_km_per_s": 7.7, "lifetime_ps": 8.1, "percent_of_heat": 1.9}, {"branch": 2, "at": "q = (0, 1/11, 0)", "equivalent_wavevectors": 2, "frequency_cm-1": 31, "speed_km_per_s": 4.9, "lifetime_ps": 35, "percent_of_heat": 1.9}, {"branch": 2, "at": "q = (1/13, 0, 1/17)", "equivalent_wavevectors": 4, "frequency_cm-1": 36, "speed_km_per_s": 4.5, "lifetime_ps": 22, "percent_of_heat": 1.9}, {"branch": 2, "at": "q = (1/13, 0, 0)", "equivalent_wavevectors": 2, "frequency_cm-1": 32, "speed_km_per_s": 5.0, "lifetime_ps": 32, "percent_of_heat": 1.9}, {"branch": 1, "at": "q = (0, 1/11, 0)", "equivalent_wavevectors": 2, "frequency_cm-1": 18, "speed_km_per_s": 2.9, "lifetime_ps": 90, "percent_of_heat": 1.7}, {"branch": 3, "at": "q = (0, 1/11, 0)", "equivalent_wavevectors": 2, "frequency_cm-1": 48, "speed_km_per_s": 7.6, "lifetime_ps": 12, "percent_of_heat": 1.6}, {"branch": 1, "at": "q = (0, 0, 1/17)", "equivalent_wavevectors": 2, "frequency_cm-1": 18, "speed_km_per_s": 2.5, "lifetime_ps": 82, "percent_of_heat": 1.4}], "heat_capacity_weighted_anharmonic_linewidth_percent_of_frequency": 5.8, "cubic_forces_at_classical_thermal_displacements_percent_of_harmonic": 22, "four_phonon_percent_of_heat_carrying_phonons_scattering": 15, "tunnelling_percent_of_conductivity": 7}, "structure": {"cell": {"a": 4.052, "b": 4.835, "c": 2.741}, "sites": [["Li", "2a", 0, 0, 0], ["O", "4g", 0.1218, 0.4087, 0]], "relaxed_in": "r²SCAN", "starting_structure": "a calculated one from the Alexandria database"}, "ground_state": {"method": "r²SCAN", "program": "dft", "energy_above_hull_meV_per_atom": 40, "magnetic_order": "antiferromagnetic"}, "notes_on_the_results": {"notes": ["The force constants were fitted to the forces in 74 randomly displaced supercells, without the long-range forces of Born charges, which couldn't be calculated.", "The forces are those of the antiferromagnetic state that was calculated, at 0 K. Its spins then have less symmetry than the crystal, so the fit averages the force constants over their domains, and misses the harmonic forces by 2.9%. Heat that the spins carry is left out, and so is their scattering of phonons. That scattering would lower the lattice's part, above all where the spins are disordered. In our test at 300 K, MnF₂, MnO and MnTe, and NiO and Fe₂O₃ with a U, came out at 0.7 to 1.4 times their measured conductivities, but Cr₂O₃ at 3.4 times.", "The conductivity would be 1% lower in the relaxation-time approximation.", "Our own correction for the longest sound waves, which phono3py's mesh samples poorly, gives 8% of the conductivity.", "Tunnelling isn't calculated again for the mean values with one isotope of each element and in grains, but is held at 0.37 W/(m K).", "No value is given without four-phonon scattering, since it came out over three times as high or unphysical, as can happen where a mode has almost no three-phonon decay on the mesh.", "By the fitted force constants, the lowest optical mode at Γ is 155 cm⁻¹, moving the atoms mostly along c, with 85% of its kinetic energy on O and 15% on Li; and the lowest mode of the waves that double the cell, at q = (0, 1/2, 0), is 102 cm⁻¹, moving the atoms mostly along c, with 80% of its kinetic energy on O and 20% on Li.", "At 300 K its phonons are strongly damped. Heat then also shifts their frequencies, which is left out, and can change the value by a third or more.", "A separate calculation of its harmonic spectrum, by frozen waves, found no imaginary mode at its own wavevectors.", "The remaining notes are on the crystal's structure and ground state.", "In r²SCAN, a gap as narrow as this crystal's is often half the real one, or less."]}, "run_times": {"this_property": ["Drawing of randomly displaced supercells: 1 s on 4 vCPUs (AMD EPYC).", "r²SCAN single point, 76 runs (spin-polarised): from 19 s (36 atoms, 60 k-points) to 1.7 min (60 atoms, 98 k-points) on 16 vCPUs, summing to 60 min.", "r²SCAN single point, 4 runs (spin-polarised): from 66 s (36 atoms, 60 k-points) to 1.7 min (48 atoms, 48 k-points) on 16 vCPUs (AMD EPYC), summing to 6.0 min.", "PBEsol single point, 2 runs: 7 s (12 atoms, 96 k-points, spin-polarised) and 8 s (6 atoms, 1,600 k-points) on 4 vCPUs (AMD EPYC).", "PBEsol relaxation, 6 runs (12 atoms): from 9 s (384 k-points, 8 steps) to 20 s (352 k-points, spin-polarised, 12 steps) on 16 vCPUs (AMD EPYC), summing to 85 s.", "PBEsol single point with band energies (6 atoms, 840 k-points, bands at 1,119 k-points): 7 s on 16 vCPUs (AMD EPYC).", "phono3py and FourPhonon, phonon Boltzmann transport with three-phonon scattering and randomly sampled four-phonon processes, after a fit of force constants to given forces (6 atoms, 2,431 three-phonon q-points): 5.1 min on 16 vCPUs (Intel Xeon).", "Together these used 19 vCPU-hours."]}}